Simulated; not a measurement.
{"formula": "Na2ZnS2", "space_group": "Ibam", "property": "infrared spectrum", "method": {"name": "r²SCAN, from the harmonic vibrations at Γ and the Born charges", "program": "dft", "known_error": "In our tests of r²SCAN on 200 measured infrared and Raman lines of 41 crystals, half of the frequencies were within 1.6% and nine in ten within 7%, soft ones worst, but no intensity was compared with a measurement."}, "notes": ["By symmetry, the optical modes are 4Ag + 5B1g + 3B2g + 3B3g, seen in Raman spectra alone; 2B1u + 4B2u + 4B3u, seen in infrared spectra alone; and 2Au, seen in neither.", "Only a few kinds of bond are examined in naming a mode's motion, so it may also stretch others.", "The lines are at their harmonic, transverse frequencies. Stability away from Γ wasn't calculated. Intensities are areas, averaged over directions and for a mole of the formula as it's written. A relative one has the largest as 100, and is null where symmetry forbids the line. Brackets give the direction of the field that is absorbed. Only the main shares of the kinetic energy are given.", "The remaining notes are on the crystal's structure and ground state.", "The gap in r²SCAN is typically 20 to 30% too narrow, by our tests."], "values": {"infrared_active_lines": 10, "strongest_line_cm-1": 211, "its_intensity_km_per_mol": 371, "total_intensity_km_per_mol": 1243, "highest_polar_longitudinal_frequency_cm-1": 333, "lines": [{"frequency_cm-1": 78, "symmetry": "B3g", "relative_intensity": null, "raman_active": true, "kinetic_energy": "Na 83%, Zn 15%"}, {"frequency_cm-1": 87, "symmetry": "B1u (∥ c)", "relative_intensity": 37, "raman_active": false, "kinetic_energy": "Na 74%"}, {"frequency_cm-1": 96, "symmetry": "B2g", "relative_intensity": null, "raman_active": true, "kinetic_energy": "Zn 76%"}, {"frequency_cm-1": 119, "symmetry": "B3u (∥ a)", "relative_intensity": 0, "raman_active": false, "kinetic_energy": "Na 63%, S 20%, Zn 17%"}, {"frequency_cm-1": 121, "symmetry": "B3g", "relative_intensity": null, "raman_active": true, "kinetic_energy": "Zn 65%, S 19%, Na 16%"}, {"frequency_cm-1": 122, "symmetry": "B1g", "relative_intensity": null, "raman_active": true, "kinetic_energy": "S 64%, Na 32%"}, {"frequency_cm-1": 130, "symmetry": "Au", "relative_intensity": null, "raman_active": false, "kinetic_energy": "Na 100%"}, {"frequency_cm-1": 140, "symmetry": "B2u (∥ b)", "relative_intensity": 1, "raman_active": false, "kinetic_energy": "Na 61%, Zn 29%"}, {"frequency_cm-1": 141, "symmetry": "B2g", "relative_intensity": null, "raman_active": true, "kinetic_energy": "Na 88%"}, {"frequency_cm-1": 145, "symmetry": "Ag", "relative_intensity": null, "raman_active": true, "kinetic_energy": "Na 63%, S 37%"}, {"frequency_cm-1": 147, "symmetry": "B1g", "relative_intensity": null, "raman_active": true, "kinetic_energy": "Zn 37%, Na 32%, S 31%"}, {"frequency_cm-1": 155, "symmetry": "B1g", "relative_intensity": null, "raman_active": true, "kinetic_energy": "Na 82%"}, {"frequency_cm-1": 160, "symmetry": "Ag", "relative_intensity": null, "raman_active": true, "kinetic_energy": "Na 89%"}, {"frequency_cm-1": 167, "symmetry": "B2u (∥ b)", "relative_intensity": 0, "raman_active": false, "kinetic_energy": "Na 53%, S 37%"}, {"frequency_cm-1": 167, "symmetry": "B3u (∥ a)", "relative_intensity": 62, "raman_active": false, "kinetic_energy": "Na 65%, S 33%"}, {"frequency_cm-1": 202, "symmetry": "B1g", "relative_intensity": null, "raman_active": true, "kinetic_energy": "Na 53%, Zn 24%, S 22%"}, {"frequency_cm-1": 203, "symmetry": "B2u (∥ b)", "relative_intensity": 33, "raman_active": false, "kinetic_energy": "Na 57%, S 42%"}, {"frequency_cm-1": 210, "symmetry": "B3u (∥ a)", "relative_intensity": 0, "raman_active": false, "kinetic_energy": "Na 45%, S 41%"}, {"frequency_cm-1": 211, "symmetry": "B1u (∥ c)", "relative_intensity": 100, "raman_active": false, "kinetic_energy": "S 51%, Zn 49%", "motion": "stretches Zn–S"}, {"frequency_cm-1": 213, "symmetry": "Ag", "relative_intensity": null, "raman_active": true, "kinetic_energy": "S 54%, Na 46%"}, {"frequency_cm-1": 230, "symmetry": "B2g", "relative_intensity": null, "raman_active": true, "kinetic_energy": "S 87%", "motion": "stretches Zn–S"}, {"frequency_cm-1": 242, "symmetry": "B3g", "relative_intensity": null, "raman_active": true, "kinetic_energy": "S 80%, Zn 20%", "motion": "stretches Zn–S"}, {"frequency_cm-1": 261, "symmetry": "Au", "relative_intensity": null, "raman_active": false, "kinetic_energy": "S 100%", "motion": "stretches Zn–S"}, {"frequency_cm-1": 272, "symmetry": "B2u (∥ b)", "relative_intensity": 58, "raman_active": false, "kinetic_energy": "S 74%, Zn 23%", "motion": "stretches Zn–S"}, {"frequency_cm-1": 277, "symmetry": "B3u (∥ a)", "relative_intensity": 43, "raman_active": false, "kinetic_energy": "S 70%, Zn 30%", "motion": "stretches Zn–S"}, {"frequency_cm-1": 317, "symmetry": "Ag", "relative_intensity": null, "raman_active": true, "kinetic_energy": "S 99%", "motion": "stretches Zn–S"}, {"frequency_cm-1": 320, "symmetry": "B1g", "relative_intensity": null, "raman_active": true, "kinetic_energy": "S 73%, Zn 26%", "motion": "stretches Zn–S"}]}, "structure": {"cell": {"a": 6.377, "b": 11.155, "c": 5.863}, "sites": [["Na", "8j", 0.1532, 0.3578, 0], ["Zn", "4a", 0, 0, 0.25], ["S", "8j", 0.2136, 0.1116, 0]], "relaxed_in": "r²SCAN", "starting_structure": "a calculated one from the Materials Project"}, "ground_state": {"method": "r²SCAN", "program": "dft", "energy_above_hull_meV_per_atom": 10, "magnetic_order": "none"}, "notes_on_the_results": {"notes": ["The Born charges, as means over directions and each element's atoms, are 1.14 for Na, 1.71 for Zn and −2.00 for S. A line's dipole needn't follow from the mean Born charges, since their principal values run from 1.31 to 2.35 for Zn and from −2.33 to −1.38 for S."]}, "run_times": {"this_property": ["r²SCAN DFPT Γ-point phonons, permittivity and Born charges with their ground state (10 atoms, 48 k-points, further k-points of its own for the field's response): 57 s on 4 vCPUs (Intel Xeon 6975P-C)."]}}